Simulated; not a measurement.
{"formula": "C20H22N4O6", "space_group": "P-1", "property": "effective masses", "method": {"name": "r²SCAN+rVV10 without spin–orbit coupling or phonons, as the bare bands' conductivity masses, averaged over each edge's carriers at 300 K", "program": "The DFT code and BoltzTraP2 26.3.1"}, "notes": ["A carrier's mass is the harmonic mean over directions.", "The distance to the next band is the least at one k-point, among the states within 0.1 eV of the edge.", "Values are capped at 50 mₑ. A heavier mass is only rough, and the interpolation's noise can make it far too light.", "Coordinates of k are in the reciprocal axes of the conventional cell.", "The remaining notes are on the crystal's structure and ground state.", "In a crystal of molecules, the gap in r²SCAN+rVV10 was typically 35 to 45% narrower than by G₀W₀ in our tests."], "structure": {"cell": {"a": 4.647, "b": 8.587, "c": 12.506, "alpha": 74.78, "beta": 82.86, "gamma": 76.05}, "sites": [["C", "2i", 0.0429, 0.0377, 0.2922], ["C", "2i", 0.0367, 0.6335, 0.0307], ["C", "2i", 0.0557, 0.7898, 0.4361], ["C", "2i", 0.0747, 0.7813, 0.0637], ["C", "2i", 0.0848, 0.0481, 0.6117], ["C", "2i", 0.1853, 0.4733, 0.0818], ["C", "2i", 0.3077, 0.9608, 0.2424], ["C", "2i", 0.3202, 0.712, 0.3885], ["C", "2i", 0.3869, 0.4421, 0.1725], ["C", "2i", 0.4448, 0.7972, 0.292], ["H", "2i", 0.0604, 0.8352, 0.7448], ["H", "2i", 0.092, 0.7557, 0.153], ["H", "2i", 0.1113, 0.115, 0.9604], ["H", "2i", 0.2618, 0.4688, 0.2481], ["H", "2i", 0.2896, -0.0098, 0.5731], ["H", "2i", 0.2799, 0.8181, 0.0242], ["H", "2i", 0.3143, 0.1507, 0.1161], ["H", "2i", 0.3508, 0.2611, 0.7468], ["H", "2i", 0.4246, 0.5857, 0.4259], ["H", "2i", 0.5036, 0.313, 0.1929], ["H", "2i", 0.4515, 0.4791, 0.8507], ["O", "2i", 0.0763, 0.5703, 0.5893], ["O", "2i", 0.3283, 0.2389, 0.4307], ["O", "2i", 0.4355, 0.0365, 0.1479], ["N", "2i", 0.0733, 0.2981, 0.4626], ["N", "2i", 0.1445, 0.3436, 0.0499]], "relaxed_in": "r²SCAN+rVV10", "starting_structure": "a measured one from the Crystallography Open Database"}, "values": {"electron_mass_mₑ": 8.7, "electron_masses_by_direction_mₑ": {"at 21° from [1−10]": 3.5, "at 13° from [110]": 20, "at 2° from the normal to the ab plane": "over 50"}, "electron_density_of_states_mass_mₑ": 11, "effective_density_of_conduction_states_at_300_K_per_cm3": 8.6e+20, "conduction_bottom_at": "near k = (0.25, 0.4, −0.12)", "distance_to_the_next_conduction_band_eV": 0.01, "hole_mass_mₑ": 4.1, "hole_masses_by_direction_mₑ": {"at 4° from a": 1.9, "at 10° from [1−1−1]": 8.5, "at 14° from [01−1]": 12}, "hole_density_of_states_mass_mₑ": 4.2, "effective_density_of_valence_states_at_300_K_per_cm3": 2.1e+20, "valence_top_at": "zone-boundary point k = (0.5, 0.5, 0.5)", "distance_to_the_next_valence_band_eV": 0.03}, "ground_state": {"method": "r²SCAN+rVV10", "program": "dft", "energy_above_hull_meV_per_atom": 300, "magnetic_order": "none"}, "notes_on_the_results": {"notes": ["Electrons, whose edge lies at a point near k = (0.25, 0.4, −0.12): 3.47 mₑ at 21° from [1−10], 19.5 at 13° from [110] and 150 at 2° from the normal to the ab plane, with a harmonic mean of 8.66. Their density-of-states mass, with all bands and valleys, is 10.6 mₑ. At the edge's own wavevector, the next band lies 0.24 eV higher. Among the states within 0.1 eV of the edge, that vertical distance falls to about 0.01 eV.", "The remaining notes are on the crystal's structure and ground state.", "Its volume ends 9% smaller than in the measured structure from which it began. The calculation leaves out thermal and zero-point expansion."], "on_the_method": {"known_error": "We have no test on crystals of molecules or on bands as narrow as its electrons' and holes', whose masses depend strongly on the functional, and whose real carriers often hop as small polarons."}}, "run_times": {"this_property": ["r²SCAN+rVV10 single point with band energies, 6 runs (52 atoms, 24 k-points): from 7 s (bands at 40 k-points) to 66 s (bands at 303 k-points) on 16 vCPUs, summing to 2.9 min.", "BoltzTraP2, band interpolation and Boltzmann transport (52 atoms, 5 bands, 371 irreducible k-points): 5 s on 4 vCPUs (AMD EPYC).", "Together these used 46 vCPU-minutes."]}}